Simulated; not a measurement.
{"formula": "K2MnPO3F4", "space_group": "P2_1/c", "property": "band gap and magnetic moments under pressure", "method": {"name": "r²SCAN+U (U = 1.7 eV on Mn), from cells of slightly less and more volume with the shape and atoms relaxed, at 0 K", "program": "dft", "known_error": "In our tests of r²SCAN on nine mostly stiff crystals without moments, the gap's dE/d ln V was on average 1.0 eV from the measured one and its dE/dP 7 meV per GPa, though a soft crystal's error per GPa can be many times that, and those tests say nothing of a magnet's slopes."}, "notes": ["The remaining notes are on the crystal's structure and ground state.", "In our tests on five chlorides and bromides, the gap in r²SCAN with a U was up to 1.5 eV too narrow. We have tested no fluoride, whose gap may be several eV too narrow.", "r²SCAN+U can choose the wrong magnetic order, or give one to a crystal that really has none."], "caution": "The crystal's structure or ground state is in some doubt; see the notes after the results.", "structure": {"cell": {"a": 6.78, "b": 7.499, "c": 13.894, "beta": 104.52}, "sites": [["K", "4e", 0.1038, 0.3405, 0.2538], ["K", "4e", 0.4897, 0.251, 0.558], ["Mn", "2a", 0, 0, 0], ["Mn", "2c", 0, 0, 0.5], ["P", "4e", 0.2911, 0.7393, 0.154], ["O", "4e", 0.1468, 0.6026, 0.6259], ["O", "4e", 0.2675, 0.5997, 0.0715], ["O", "4e", 0.3015, 0.6721, 0.2557], ["F", "4e", 0.1134, 0.0558, 0.3964], ["F", "4e", 0.0943, 0.254, 0.0667], ["F", "4e", 0.2332, 0.5026, 0.4546], ["F", "4e", 0.4917, 0.1809, 0.8463]], "relaxed_in": "r²SCAN+U (U = 1.7 eV on Mn)", "starting_structure": "a measured one from the Crystallography Open Database"}, "values": {"gap_slope_with_pressure_meV_per_GPa": -39.7, "gap_slope_with_log_volume_eV": 1.27, "least_direct_gap_slope_with_log_volume_eV": 1.28, "log_moment_slope_with_log_volume": 0.07, "hydrostatic_bulk_modulus_GPa": 32.1}, "ground_state": {"method": "r²SCAN+U", "program": "dft", "energy_above_hull_meV_per_atom": 0, "band_gap_eV": 2.0, "magnetic_order": "antiferromagnetic"}, "notes_on_the_results": {"notes": ["With 2% less and more volume (steps of 0.02 in ln V), and the shape and atoms relaxed, in the same magnetic order, the pressure changes by +0.68 and −0.60 GPa, which is a bulk modulus of 32.1 GPa. Each 1% of volume changes a by 0.38%, b by 0.34% and c by 0.31%, and the angles too.", "The r²SCAN+U gap changes by −26 meV when squeezed and by +25 meV when stretched, so dE/d ln V is 1.27 eV and dE/dP is −39.7 meV per GPa.", "The gap stays direct, so the least direct gap has nearly the same slope.", "The integral of the spin density's size, which is 0.37 μB per atom, changes by −0.14% when squeezed and by +0.13% when stretched, so d ln m/d ln V is 0.07.", "The remaining notes are on the crystal's structure and ground state.", "The crystal's relaxation moved far from the starting structure."]}, "run_times": {"this_property": ["r²SCAN+U relaxation in a fixed cell, 9 runs (44 atoms, 75 k-points, spin-polarised): from 1.7 min (2 steps) to 11 min (8 steps) on 16 vCPUs, summing to 43 min.", "r²SCAN+U single point with band energies, 3 runs (44 atoms, 75 k-points, spin-polarised): from 63 s (bands at 52 k-points) to 4.2 min (bands at 49 k-points) on 16 vCPUs, summing to 7.5 min.", "Together these used 13 vCPU-hours."]}}